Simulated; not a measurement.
{"formula": "CdGaAsS", "space_group": "R3m", "property": "point defect", "of": {"defect": "Ga vacancy"}, "method": {"name": "r²SCAN supercell at one k-point, searched from several starting structures in PBEsol, corrected for its size, and set against HSE06's band edges", "program": "VASP 6.6.1, with our DFT code for the band edges and the permittivity, and pydefect 0.10.1 for the correction"}, "notes": ["Charges from +3 to −3 were calculated, in a supercell of 48 atoms whose images lie 10.8 Å apart. There, at one mean-value k-point, away from Γ, VASP relaxed 44 defect structures with PBEsol, and then, with r²SCAN, the best at each charge that the defect held. A relaxation stops, often at its first step in the second functional, once it is predicted to gain under 4 meV more in the first or 8 meV in the second, and that gain is counted. One that runs out of steps may have up to 50 meV left. The size correction (after Kumagai and Oba) uses a static permittivity of 11.3 to 11.7 by axis."], "caution": "Some of these results are doubtful; see the notes after them.", "values": {"host_band_gap_eV": 1.39, "stable_charges": null, "transition_levels": [{"charges": "+3/+1", "above_valence_band_eV": 0.52, "below_conduction_band_eV": 0.87}, {"charges": "+1/-2", "above_valence_band_eV": null, "below_conduction_band_eV": null}, {"charges": "-2/-3", "above_valence_band_eV": 1.26, "below_conduction_band_eV": 0.12}], "formation_energy_with_fermi_level_at_valence_band_top_eV": {"+3": 1.72, "+2": 2.53, "+1": 2.77, "-1": 4.18, "-2": 4.65, "-3": 5.91}, "formation_energy_with_fermi_level_in_mid_gap_eV": 3.26, "growth_for_these_energies": {"favours_the_defect": "most", "chemical_potentials_from_elements_at_0_K_eV": {"Ga": -0.91}, "in_equilibrium_with": ["the phases into which the crystal would decompose, in its place", "elemental As", "solid GaAs from the Materials Project"]}, "opposite_growth": {"chemical_potentials_from_elements_at_0_K_eV": {"Ga": 0.0}, "in_equilibrium_with": ["the phases into which the crystal would decompose, in its place", "elemental Ga"], "adds_to_formation_energy_eV": 0.91}, "unpaired_electrons": {"+3": 0, "+1": 0, "-2": 1, "-3": 0}, "capture_of_a_carrier": {"charge_before": 2, "captures": "hole", "zero_phonon_line_eV": 0.8, "relaxation_energy_eV": 0.71, "mean_phonon_energy_meV": 17, "huang_rhys_factor": 42.7, "classical_barrier_to_nonradiative_capture_eV": 0.0, "emission_peak_if_radiative_eV": null, "emission_width_at_300_K_eV": null}}, "structure": {"cell": {"a": 4.05, "c": 20.212}, "sites": [["Cd", "3a", 0, 0, 0], ["Ga", "3a", 0, 0, 0.4996], ["As", "3a", 0, 0, 0.8709], ["S", "3a", 0, 0, 0.3844]], "relaxed_in": "r²SCAN", "starting_structure": "a calculated one, made by putting other elements into a structure from the Materials Project or the Crystallography Open Database and relaxing it with the learned potential PET-OMat"}, "ground_state": {"method": "r²SCAN", "program": "our DFT code", "energy_above_hull_meV_per_atom": 12, "magnetic_order": "none"}, "notes_on_the_results": {"notes": ["Aligned by the mean electrostatic potential, HSE06's valence-band top lies 0.21 eV below r²SCAN's, and its conduction-band bottom 0.20 eV above r²SCAN's, whose gap is 0.98 eV with the supercell's settings. Unless it is said below, a deep level stays put while those edges move, so its depth changes by that edge's shift.", "The level (+3/+1) takes more than one electron at once (negative U), and there the charge +2 lies 0.28 eV higher.", "At a charge of −3, its nearest S (at first 2.33 Å away) moves about 0.05 Å inwards, and its 3 nearest As (at first 2.46 Å away) move about 0.3 Å inwards. At a charge of −2, with one unpaired electron and 50% of the atoms' spin on one As, its nearest S (at first 2.33 Å away) moves about 0.1 Å inwards, and its 3 nearest As (at first 2.46 Å away) move by 0.1 to 0.4 Å inwards. At a charge of +1, one As atom nearby moves 2.3 Å, into the empty site, and then has 1 S at 2.32 Å and 2 As at 2.51 Å. At a charge of +3, one As atom nearby moves 2.3 Å, into the empty site, and then has 1 S at 2.30 Å and 2 As at 2.49 Å.", "These energies put the crystal 12 meV per atom above its competing phases of other formulas, which is within the functional's error, so it is taken as level with them, which narrows the chemical potentials' range or fixes them.", "At a charge of +2 the defect can capture a hole from the valence-band top, which frees 0.80 eV. The atoms then move, by 6.0 amu^½ Å in mass-weighted distance, and give 0.71 eV to phonons, so the emission peaks at 0.09 eV. Of that relaxation, 0.05 eV is the correction for the cell's size, mostly for the ions' polarisation beyond it. The motion and its forces are only those within the cell. By the forces that set off that motion, the phonons' mean energy is 17 meV, and so the Huang–Rhys factor is 43. That makes the band 0.26 eV wide at half its height in the cold, and 0.46 eV at 300 K. The two states' parabolas cross 0.00 eV up, which is the classical barrier to capture without light. Any error in HSE06's gap passes into these energies. This capture is at the level (+3/+2), 0.80 eV above the valence-band top and 0.59 eV below the conduction-band bottom. That isn't among the levels above, since the state at a charge of +2 misses being stable by 0.28 eV where it comes nearest. In that state, with one unpaired electron and 45% of the atoms' spin on one Ga, one As atom nearby moves 2.3 Å, into the empty site, and then has 1 S at 2.30 Å and 2 As at 2.51 Å. Stiff modes rule the phonons' mean energy, so the Huang–Rhys factor is a lower bound. By these energies so much of what the capture frees goes to phonons that it would hardly give light, so its peak and width are only for information. In our tests in GaN, this method's emission peaks were 0.15 to 0.9 eV too low.", "At a charge of +3 at least one starting structure didn't settle, or rearranged the whole cell, and is left out. At a charge of −1 or above, the vacancy's holes can bond the anions around it in many ways. So further starting structures brought those anions together, or moved one towards the empty site. The most promising new structures, if any, were also relaxed in r²SCAN, and count where it finds them clearly lower. A still lower one isn't ruled out. That near the conduction-band bottom, and at so high a charge, (−2/−3) may not lie in the gap at all, given the error of the correction for the cell's size.", "A separate search, for the crystal's neutral vacancies, which our DFT code relaxed from a learned potential's guesses, found this defect lower, with a formation energy at the valence-band top of 3.21 eV at a charge of 0. So which charges are stable isn't settled, nor is any level or energy that this undercuts.", "These numbers aren't settled, and are only for information. The charges that came out stable are +3, +1, −2 and −3. With the Fermi level at the valence-band top, the formation energy came out at 3.73 eV at a charge of 0. Counted from the valence-band top, the runs put the level (+1/−2) at 0.63 eV.", "The size correction reaches 1.8 eV, so the energy at a charge of −3 is less sure. The level (−2/−3) lies inside r²SCAN's own conduction band, and would leave the gap if it moved with that edge to HSE06's. At a charge of +1 and +3 it has in effect become As on Ga's site beside a vacancy of As. No barrier to that change was calculated, so a plain vacancy may persist, with other levels. Only the nearest neighbours are listed, so longer bonds may be left out.", "The remaining notes are on the crystal's structure and ground state.", "At its size, the gap in r²SCAN is typically 20 to 40% too narrow, by our tests, and can be under half the real one."], "on_the_method": {"known_error": "This sort of defect wasn't checked systematically, but donors' levels deeper than 0.1 eV were 0.4 eV from measured ones on average, and anion vacancies' 0.6 eV; formation energies were 0.5 eV off for Schottky and Frenkel pairs, nearly all in halides, and a like calculation of neutral oxygen vacancies was 0.8 eV off."}}, "run_times": {"this_property": ["Our DFT code, r²SCAN single point (4 atoms, 108 k-points): 4 s on 4 vCPUs (AMD EPYC 9R45).", "Our DFT code, HSE06 single point with band energies (4 atoms, 196 k-points, bands at 2 k-points): 58 s on 16 vCPUs (Intel Xeon).", "Our DFT code, r²SCAN single point with band energies (4 atoms, 196 k-points, bands at 4 k-points): 4 s on 4 vCPUs (AMD EPYC).", "Our DFT code, r²SCAN DFPT Γ-point phonons, permittivity and Born charges with their ground state (4 atoms, 256 k-points, further k-points of its own for the field's response): 25 s on 16 vCPUs (AMD EPYC).", "pydefect, finite-size charge corrections, 55 runs: 1 to 4 s each on 4 vCPUs, summing to 1.9 min.", "Its runs, timed or not, include those on the perfect crystal, and any on an element, but not those behind its hull of competing phases."]}}